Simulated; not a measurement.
{"formula": "C11H11FO2", "space_group": "P2_1", "property": "Bader charges", "method": {"name": "r²SCAN+rVV10, with Bader's analysis of the density", "program": "our DFT code", "known_error": "In our tests on over 100 crystals, our DFT code's and VASP's mean charges of an element differed by 0.01 e in the median, and by about 0.3 e at most, in perchlorates, where our DFT code's match a calculation with all the electrons."}, "notes": ["Sites are numbered by element in the order of the structure's list, and are given only where an element's atoms differ by 0.05 e or more.", "A Bader charge is not an oxidation state: in a salt it's usually smaller, and in an alloy it also counts how the atoms share the space.", "Our own script averages the atoms' charges, and gives any maximum of the density on a bond between two like atoms of a non-metal or metalloid to those atoms.", "The remaining notes are on the crystal's structure and ground state.", "In a crystal of molecules, the gap in r²SCAN+rVV10 was typically 35 to 45% narrower than by G₀W₀ in our tests."], "structure": {"cell": {"a": 9.22, "b": 4.636, "c": 10.818, "beta": 113.47}, "sites": [["C", "2a", 0.0892, 0, 0.2516], ["C", "2a", 0.1109, 0.1929, 0.3716], ["C", "2a", 0.1679, 0.9835, 0.0537], ["C", "2a", 0.1914, 0.095, 0.1801], ["C", "2a", 0.2443, 0.4181, 0.6613], ["C", "2a", 0.2623, 0.0742, 0.9896], ["C", "2a", 0.2852, 0.2544, 0.4479], ["C", "2a", 0.3131, 0.2956, 0.2389], ["C", "2a", 0.3276, 0.4361, 0.5718], ["C", "2a", 0.3815, 0.2756, 0.0457], ["C", "2a", 0.4068, 0.3862, 0.1718], ["H", "2a", 0.0348, 0.4956, 0.8193], ["H", "2a", 0.0467, 0.3958, 0.339], ["H", "2a", 0.0653, 0.0865, 0.4384], ["H", "2a", 0.0753, 0.8261, 0.006], ["H", "2a", 0.1212, 0.7783, 0.2865], ["H", "2a", 0.1456, 0.2701, 0.6378], ["H", "2a", 0.3069, 0.4737, 0.7668], ["H", "2a", 0.351, 0.0505, 0.477], ["H", "2a", 0.4503, 0.5063, 0.6147], ["H", "2a", 0.4538, 0.3416, -0.0073], ["H", "2a", 0.5007, 0.5402, 0.2207], ["O", "2a", 0.2177, 0.657, 0.5705], ["O", "2a", 0.3473, 0.4114, 0.3634], ["F", "2a", 0.2387, 0.9602, 0.8672]], "relaxed_in": "r²SCAN+rVV10", "starting_structure": "a measured one from the Crystallography Open Database"}, "values": {"mean_charges_e": {"C": 0.2, "H": 0.06, "O": -1.07, "F": -0.69}, "charges_of_unlike_sites_e": {"C1": 0.02, "C2": 0.02, "C3": 0.0, "C4": 0.0, "C5": 0.37, "C6": 0.44, "C7": 0.46, "C8": 0.5, "C9": 0.39, "C10": -0.01, "C11": 0.0, "H1": 0.03, "H2": 0.02, "H3": 0.05, "H4": 0.08, "H5": 0.04, "H6": 0.07, "H7": 0.07, "H8": 0.06, "H9": 0.07, "H10": 0.07, "H11": 0.08, "O1": -0.99, "O2": -1.15}, "mean_basin_volumes_Å3": {"C": 9.1, "H": 6.1, "O": 14.5, "F": 15.7}}, "ground_state": {"method": "r²SCAN+rVV10", "program": "our DFT code", "energy_above_hull_meV_per_atom": 254, "magnetic_order": "none"}, "notes_on_the_results": {"notes": ["The remaining notes are on the crystal's structure and ground state.", "Its volume ends 6% smaller than in the measured structure from which it began. The calculation leaves out thermal and zero-point expansion."]}, "run_times": {"this_property": ["Our DFT code, r²SCAN+rVV10 single point with Bader charges (50 atoms, 96 k-points): 31 s on 16 vCPUs (AMD EPYC)."]}}